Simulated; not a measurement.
{"formula": "Sr5Mg19Si12", "space_group": "P-62m", "property": "Bader charges", "method": {"name": "r²SCAN, with Bader's analysis of the density", "program": "our DFT code", "known_error": "In our tests on over 100 crystals, our DFT code's and VASP's mean charges of an element differed by 0.01 e in the median, and by about 0.3 e at most, in perchlorates, where our DFT code's match a calculation with all the electrons."}, "notes": ["Sites are numbered by element in the order of the structure's list, and are given only where an element's atoms differ by 0.05 e or more.", "A Bader charge is not an oxidation state: in a salt it's usually smaller, and in an alloy it also counts how the atoms share the space.", "Our own script averages the atoms' charges, and gives any maximum of the density on a bond between two like atoms of a non-metal or metalloid to those atoms.", "Electrons between the atoms, as in an electride, count as an atom's unless the density has a maximum there."], "caution": "The crystal's structure or ground state is in some doubt; see the notes after the results.", "values": {"mean_charges_e": {"Sr": 1.37, "Mg": 1.52, "Si": -2.98}, "charges_of_unlike_sites_e": {"Mg1": 1.4, "Mg2": 1.55, "Mg3": 1.54, "Mg4": 1.52, "Mg5": 1.52, "Si1": -3.04, "Si2": -2.91, "Si3": -2.99}, "mean_basin_volumes_Å3": {"Sr": 20.6, "Mg": 7.2, "Si": 46.5}}, "structure": {"cell": {"a": 14.508, "c": 4.379}, "sites": [["Sr", "2c", "1/3", "2/3", 0], ["Sr", "3g", 0.1858, 0, 0.5], ["Mg", "1a", 0, 0, 0], ["Mg", "3f", 0.5546, 0, 0], ["Mg", "3g", 0.7177, 0, 0.5], ["Mg", "6j", 0.1753, 0.8002, 0], ["Mg", "6k", 0.1243, 0.4817, 0.5], ["Si", "3f", 0.365, 0, 0], ["Si", "3f", 0.8246, 0, 0], ["Si", "6k", 0.1678, 0.6858, 0.5]], "relaxed_in": "r²SCAN", "starting_structure": "a calculated one from the Open Quantum Materials Database"}, "ground_state": {"method": "r²SCAN", "program": "our DFT code", "energy_above_hull_meV_per_atom": 0, "magnetic_order": "none"}, "notes_on_the_results": {"notes": ["The remaining notes are on the crystal's structure and ground state.", "The ground state's bands, in r²SCAN, touch or overlap only slightly, and that functional can close a real gap."]}, "run_times": {"this_property": ["Our DFT code, r²SCAN single point with Bader charges (36 atoms, 176 k-points): 33 s on 16 vCPUs (AMD EPYC)."]}}